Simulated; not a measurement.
{"formula": "Na2S2", "space_group": "P-62m", "property": "electric field gradients and quadrupole couplings", "method": {"name": "r²SCAN", "program": "dft", "known_error": "In our tests on 74 crystals, 83 quadrupole couplings of various elements lay typically 10% from the measured ones, and within 25% four times in five, though small ones can be far off."}, "notes": ["The gradients are for atoms at rest. Vzz is the tensor's principal value of largest size. A coupling is the size of eQVzz/h, for the isotope's tabulated quadrupole moment Q (Stone, IAEA, INDC(NDS)-0833, 2021). A site's number counts its element's sites in the structure's order.", "The remaining notes are on the crystal's structure and ground state.", "The gap in r²SCAN is typically 20 to 30% too narrow, by our tests."], "caution": "Some of these results are doubtful; see the notes after them.", "structure": {"cell": {"a": 7.587, "c": 5.364}, "sites": [["Na", "3f", 0.3102, 0, 0], ["Na", "3g", 0.644, 0, 0.5], ["S", "2e", 0, 0, 0.3016], ["S", "4h", "1/3", "2/3", 0.1999]], "relaxed_in": "r²SCAN", "starting_structure": "a calculated one from the Materials Project"}, "values": {"sites": {"Na1": {"Vzz_1e21_V_per_m2": -0.163, "asymmetry": 0.76, "Vzz_axis": "along c", "isotope": "23Na", "quadrupole_coupling_size_MHz": 0.41, "highest_NQR_line_MHz": 0.224}, "Na2": {"Vzz_1e21_V_per_m2": -0.21, "asymmetry": 0.9, "Vzz_axis": "along c", "isotope": "23Na", "quadrupole_coupling_size_MHz": 0.537, "highest_NQR_line_MHz": 0.303}, "S1": {"Vzz_1e21_V_per_m2": 28.5, "asymmetry": 0.0, "isotope": "33S", "quadrupole_coupling_size_MHz": 47.8, "highest_NQR_line_MHz": 23.9}, "S2": {"Vzz_1e21_V_per_m2": 28.8, "asymmetry": 0.0, "isotope": "33S", "quadrupole_coupling_size_MHz": 48.4, "highest_NQR_line_MHz": 24.2}}}, "ground_state": {"method": "r²SCAN", "program": "dft", "energy_above_hull_meV_per_atom": 0, "magnetic_order": "none"}, "notes_on_the_results": {"notes": ["Where the asymmetry is near 1, Vzz's sign and axis say little."]}, "run_times": {"this_property": ["r²SCAN single point with electric field gradients (12 atoms, 175 k-points): 9 s on 4 vCPUs (AMD EPYC)."]}}